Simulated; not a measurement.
{"formula": "GeO2", "space_group": "P4_12_12", "property": "point defect", "of": {"defect": "Cl on O's site"}, "method": {"name": "r²SCAN supercell at one k-point, searched from several starting structures in PBEsol, corrected for its size, and set against HSE06's band edges", "program": "VASP 6.6.1, with our DFT code for the band edges and the permittivity, and pydefect 0.10.1 for the correction"}, "notes": ["Charges from +1 to −1 were calculated, in a supercell of 48 atoms whose images lie 10.0 Å apart. There, at one mean-value k-point, away from Γ, VASP relaxed eleven defect structures with PBEsol, and then, with r²SCAN, the best at each charge that the defect held. A relaxation stops, often at its first step in the second functional, once it is predicted to gain under 4 meV more in the first or 8 meV in the second, and that gain is counted. One that runs out of steps may have up to 50 meV left. The size correction (after Kumagai and Oba) uses a static permittivity of 4.7 to 5.7 by axis.", "Only the nearest neighbours are listed, so longer bonds may be left out.", "The remaining notes are on the crystal's structure and ground state.", "The gap in r²SCAN is typically 20 to 30% too narrow, by our tests."], "caution": "Some of these results are doubtful; see the notes after them.", "values": {"stable_charges": null, "transition_levels": null, "formation_energy_with_fermi_level_at_valence_band_top_eV": null, "formation_energy_with_fermi_level_in_mid_gap_eV": null}, "structure": {"cell": {"a": 4.98, "c": 7.11}, "sites": [["Ge", "4a", 0.1742, 0.1742, 0], ["O", "8b", 0.1671, 0.7742, 0.4573]], "relaxed_in": "r²SCAN", "starting_structure": "a calculated one from the Materials Project"}, "ground_state": {"method": "r²SCAN", "program": "our DFT code", "energy_above_hull_meV_per_atom": 72, "magnetic_order": "none"}, "notes_on_the_results": {"notes": ["The band edges are HSE06's, by our DFT code, 5.4 eV apart. Aligned by the mean electrostatic potential, HSE06's valence-band top lies 0.86 eV below r²SCAN's, and its conduction-band bottom 0.37 eV above r²SCAN's, whose gap is 4.21 eV with the supercell's settings. Unless it is said below, a deep level stays put while those edges move, so its depth changes by that edge's shift.", "The defect's levels aren't settled, since at a charge of −1 the whole cell rearranged. Started from the same rearrangement, the perfect supercell gains nothing that matters in PBEsol, so the rearrangement is the defect's own, and reaches too far for this cell.", "The study goes on without counting those runs of the defect, so none of the numbers below is settled. That leaves no calculated state at a charge of −1, though one there may be stable. It may lie far lower, so any formation energy below may be far too high, and any charge beyond those that were calculated is a guess. As the Fermi level rises through the gap, the defect's charge goes from +1 to 0. (+1/0) lies 4.37 eV above the valence-band top and 1.08 eV below the conduction-band bottom. A missing state could only deepen the donor level.", "At a charge of +1, it has 2 Ge at 2.21 to 2.46 Å, where O had 2 Ge at 1.75 Å, and lies 0.4 Å off the site, and one Ge atom has moved 0.7 Å away from the defect's site. At a charge of 0, with one unpaired electron and 43% of the atoms' spin on one Ge, it has 1 Ge at 2.17 Å, where O had 2 Ge at 1.75 Å (of which 1 Ge is now 2.76 Å away), and lies 1.1 Å off the site.", "Formation energy, not settled: 0.70 eV with the Fermi level in mid-gap (−2.02 eV at the valence-band top and 2.34 eV at the conduction-band bottom), under the conditions of growth that favour the defect most, with chemical potentials, counted from the elements at 0 K, of −1.37 eV for Cl and −2.62 eV for O, in equilibrium with elemental Ge and solid GeCl₄ from the Materials Project. Where the energy is below zero, the defect would form until it had moved the Fermi level.", "At a charge of 0 the defect can capture a hole from the valence-band top, which frees 4.37 eV. Its luminescence isn't settled, since its levels aren't, so these numbers are only for information. The atoms then move, by 7.7 amu^½ Å in mass-weighted distance, and give 1.95 eV to phonons, so the emission peaks at 2.41 eV. Of that relaxation, 0.37 eV is the correction for the cell's size, mostly for the ions' polarisation beyond it. The motion and its forces are only those within the cell. By the forces that set off that motion, the phonons' mean energy is 46 meV, and so the Huang–Rhys factor is 43. That makes the band 0.70 eV wide at half its height in the cold, and 0.84 eV at 300 K. The two states' parabolas cross 0.75 eV up, which is the classical barrier to capture without light. Any error in HSE06's gap passes into these energies.", "These further numbers aren't settled. A state at a charge of −1 isn't counted, since the whole cell rearranged. If it is counted, then by r²SCAN's own states, at +1, 0 and −1, (+1/−1) lies 1.44 eV below the conduction-band bottom.", "The remaining notes are on the crystal's structure and ground state.", "The crystal lies 72 meV per atom above another structure of this formula, one from the Materials Project in space group P4_2/mnm."], "on_the_method": {"known_error": "Twenty donors' levels were 0.15 eV from measured ones on average, but the seven deeper than 0.1 eV were 0.4 off and the worst 1.4; formation energies were 0.5 eV off for Schottky and Frenkel pairs, nearly all in halides, and a like calculation of neutral oxygen vacancies was 0.8 eV off."}}, "run_times": {"this_property": ["Our DFT code, r²SCAN single point (12 atoms, 64 k-points): 4 s on 4 vCPUs (AMD EPYC 9R45).", "Our DFT code, HSE06 single point (12 atoms, 32 k-points): 11 s on 16 vCPUs (AMD EPYC).", "Our DFT code, r²SCAN single point with band energies (12 atoms, 108 k-points, bands at 4 k-points): 6 s on 4 vCPUs (Intel Xeon 6975P-C).", "Our DFT code, r²SCAN DFPT Γ-point phonons, permittivity and Born charges with their ground state (12 atoms, 64 k-points, further k-points of its own for the field's response): 24 s on 16 vCPUs (AMD EPYC).", "pydefect, finite-size charge corrections, 12 runs: 1 to 3 s each on 4 vCPUs (AMD EPYC), summing to 26 s.", "Its runs, timed or not, include those on the perfect crystal, and any on an element, but not those behind its hull of competing phases."]}}